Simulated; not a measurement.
{"formula": "AlVO4", "space_group": "P6_3mc", "property": "second-order optical susceptibility", "method": {"name": "r²SCAN perturbation theory to third order, for the electrons at low frequency with the ions held", "program": "The DFT code, with our own scripts for the figures over directions", "known_error": "In our tests on 17 crystals with gaps over 1.5 eV in r²SCAN, a main entry was typically 15% from the one measured with infrared light and at worst 3 times it, in NaNO₂, and small entries were far rougher."}, "notes": ["The response has local fields but no excitons, and keeps r²SCAN's own gap, which is about 3.8 eV on its k-mesh, though a mesh can miss the band edges.", "d is half of χ⁽²⁾, in Voigt's notation with x along a and z along c. Symmetry, and Kleinman's at low frequency, gives the entries that aren't listed, and all change sign in the inverted crystal.", "A powder's d is Kurtz and Perry's root mean square over orientations, which ignores phase matching. The largest d is a size, without its sign.", "Miller's ratio is the powder's d over the cube of the mean linear susceptibility.", "The remaining notes are on the crystal's structure and ground state.", "In our tests on thirteen oxides of pentavalent V, the gap in r²SCAN was from 13% narrower than the measured one to 30% wider, and more often wider."], "caution": "Some of these results are doubtful; see the notes after them.", "values": {"powder_d_pm_per_V": 1.83, "largest_d_with_pump_and_harmonic_polarised_alike_pm_per_V": 3.09, "light_polarised_for_that_d": "along c", "d_pm_per_V": {"d33": -3.09, "d31": 1.75}, "refractive_indices_for_light_polarised": {"across c": 1.562, "along c": 1.566}, "miller_ratio_pm_per_V": 0.607}, "structure": {"cell": {"a": 5.624, "c": 9.169}, "sites": [["Al", "2b", "1/3", "2/3", 0], ["V", "2b", "1/3", "2/3", 0.3754], ["O", "2b", "1/3", "2/3", 0.1903], ["O", "6c", 0.4977, 0.5023, 0.4369]], "relaxed_in": "r²SCAN", "starting_structure": "a calculated one from the Open Quantum Materials Database"}, "ground_state": {"method": "r²SCAN", "program": "dft", "energy_above_hull_meV_per_atom": 39, "magnetic_order": "none"}, "notes_on_the_results": {"notes": ["A polar vibration, at 17i cm⁻¹, is too near zero to tell whether the crystal would distort.", "The remaining notes are on the crystal's structure and ground state.", "The crystal lies 39 meV per atom above another structure of this formula, one from the Materials Project in space group P-1."]}, "run_times": {"this_property": ["r²SCAN DFPT Raman tensors and χ⁽²⁾ with their ground state (12 atoms, 18 k-points, 48-point k-mesh for the density and further k-points of its own for the field's response): 20 s on 16 vCPUs (AMD EPYC)."]}}